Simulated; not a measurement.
{"formula": "La2AlVO6", "space_group": "P2_1/c", "property": "electronic permittivity and Born charges", "method": {"name": "HSE06 perturbation theory, with the ions held, on the structure from r²SCAN+U (U = 1 eV on V), in its magnetic order", "program": "dft", "known_error": "In our tests of HSE06 on 15 magnetic insulators, beside four in which it gave no value or didn't finish, the electronic permittivity was typically 6% from the measured one, and no crystal's mean error was much over 10%, except in two compounds of Eu, whose values were 20 and 51% too high."}, "notes": ["The indices and the reflectance, at normal incidence, hold well below the gap and above the vibrations, and the polarisability is by Clausius and Mossotti's relation. A single permittivity is a mean over directions, and the single index and the reflectance follow from the mean electronic permittivity. The principal indices are listed lowest first, and the birefringence is their spread.", "Tensors have x along a and y in the plane of a and b, and a Born tensor is that of the atom at its site's listed position, with a row for each direction of the field. An element's sites are numbered in the structure's order.", "The structure's stability wasn't tested in HSE06.", "The remaining notes are on the crystal's structure and ground state.", "In our tests on oxides, the gap in r²SCAN with a U missed measured ones by 0.5 eV on average, and was about as often too wide as too narrow.", "r²SCAN+U can choose the wrong magnetic order, or give one to a crystal that really has none."], "caution": "Some of these results are doubtful; see the notes after them.", "values": {"electronic_permittivity": 4.52, "refractive_index": 2.13, "principal_refractive_indices": [2.083, 2.133, 2.161], "birefringence": 0.078, "reflectance_below_the_gap": 0.13, "electronic_polarisability_Å3_per_formula_unit": 14.9, "electronic_permittivity_tensor": [[4.66, 0, 0.05], [0, 4.55, 0], [0.05, 0, 4.35]], "born_charges_e": [{"site": "La", "mean": 4.31, "tensor": [[4.54, 0.11, 0.1], [0.05, 4.26, 0], [-0.05, 0.03, 4.12]]}, {"site": "Al", "mean": 3.39, "tensor": [[3.47, 0.04, -0.02], [0.02, 3.39, 0.04], [-0.01, 0.02, 3.3]]}, {"site": "V", "mean": 3.25, "tensor": [[3.61, -0.04, 0.09], [0.06, 3.46, 0.01], [0.48, 0.06, 2.67]]}, {"site": "O1", "mean": -2.57, "tensor": [[-2.81, 0.3, -0.11], [0.33, -2.66, 0.05], [-0.13, 0.01, -2.22]]}, {"site": "O2", "mean": -2.56, "tensor": [[-2.71, -0.3, -0.1], [-0.32, -2.77, -0.12], [-0.12, -0.11, -2.2]]}, {"site": "O3", "mean": -2.5, "tensor": [[-2.57, 0.08, 0.08], [0.06, -2.25, 0.02], [0.06, 0.01, -2.68]]}]}, "structure": {"cell": {"a": 5.454, "b": 5.414, "c": 9.53, "beta": 124.85}, "sites": [["La", "4e", 0.2469, 0.0123, 0.7497], ["Al", "2a", 0, 0, 0], ["V", "2d", 0.5, 0, 0.5], ["O", "4e", 0.1974, 0.2394, 0.4672], ["O", "4e", 0.2266, 0.7302, 0.4669], ["O", "4e", 0.3028, 0.0043, 0.2398]], "relaxed_in": "r²SCAN+U (U = 1 eV on V)", "starting_structure": "a calculated one from the Alexandria database"}, "ground_state": {"method": "r²SCAN+U", "program": "dft", "energy_above_hull_meV_per_atom": 9, "magnetic_order": "antiferromagnetic"}, "notes_on_the_results": {"notes": ["Where the gap without exact exchange is narrow or closed, as it is here, HSE06's electronic permittivity can be far off."]}, "run_times": {"this_property": ["HSE06 single point (20 atoms, 36 k-points, spin-polarised): 13 min on 16 vCPUs (AMD EPYC).", "HSE06 DFPT permittivity and Born charges with their ground state (20 atoms, 36 k-points, further k-points of its own for the field's response, spin-polarised): 6.7 min on 32 vCPUs (AMD EPYC).", "Together these used 7.0 vCPU-hours."]}}